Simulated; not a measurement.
{"formula": "GeSiON2", "space_group": "Cm", "property": "electric field gradients and quadrupole couplings", "method": {"name": "r²SCAN", "program": "dft", "known_error": "In our tests on 74 crystals, 83 quadrupole couplings of various elements lay typically 10% from the measured ones, and within 25% four times in five, though small ones can be far off."}, "notes": ["The gradients are for atoms at rest. Vzz is the tensor's principal value of largest size. A coupling is the size of eQVzz/h, for the isotope's tabulated quadrupole moment Q (Stone, IAEA, INDC(NDS)-0833, 2021). A site's number counts its element's sites in the structure's order.", "The remaining notes are on the crystal's structure and ground state.", "The gap in r²SCAN is typically 20 to 30% too narrow, by our tests."], "caution": "Some of these results are doubtful; see the notes after them.", "structure": {"cell": {"a": 5.623, "b": 9.077, "c": 4.987, "beta": 90.49}, "sites": [["Ge", "4b", 0, 0.1781, 0], ["Si", "4b", 0.195, 0.3266, 0.4952], ["O", "2a", 0.1119, 0, 0.9485], ["O", "2a", 0.6585, 0, 0.4212], ["N", "4b", 0.2124, 0.2989, 0.8346], ["N", "4b", 0.4633, 0.2734, 0.354]], "relaxed_in": "r²SCAN", "starting_structure": "a calculated one from the Materials Project"}, "values": {"sites": {"Ge": {"Vzz_1e21_V_per_m2": 1.85, "asymmetry": 0.72, "isotope": "73Ge", "quadrupole_coupling_size_MHz": 8.77, "highest_NQR_line_MHz": 1.4}, "Si": {"Vzz_1e21_V_per_m2": 0.77, "asymmetry": 0.96}, "O1": {"Vzz_1e21_V_per_m2": 11.7, "asymmetry": 0.45, "isotope": "17O", "quadrupole_coupling_size_MHz": 7.25, "highest_NQR_line_MHz": 2.1}, "O2": {"Vzz_1e21_V_per_m2": 9.16, "asymmetry": 0.21, "isotope": "17O", "quadrupole_coupling_size_MHz": 5.67, "highest_NQR_line_MHz": 1.69}, "N1": {"Vzz_1e21_V_per_m2": -6.57, "asymmetry": 0.32, "Vzz_axis": "at 80° to its shortest bond (to Si)", "isotope": "14N", "quadrupole_coupling_size_MHz": 3.25, "highest_NQR_line_MHz": 2.69}, "N2": {"Vzz_1e21_V_per_m2": -6.01, "asymmetry": 0.43, "Vzz_axis": "at 88° to its shortest bond (to Si)", "isotope": "14N", "quadrupole_coupling_size_MHz": 2.97, "highest_NQR_line_MHz": 2.55}}}, "ground_state": {"method": "r²SCAN", "program": "dft", "energy_above_hull_meV_per_atom": 51, "magnetic_order": "none"}, "notes_on_the_results": {"notes": ["By Löwdin's projections, N1's p orbital along the axis of Vzz holds 1.72 electrons, and the two across it 1.41 each on average; N2's p orbital along the axis of Vzz holds 1.72 electrons, and the two across it 1.44 each on average. These counts move charge from anions to cations, so they compare only between sites with like neighbours, and to about 0.03 electron. In our tests such counts followed large changes of a gradient, but not always those of about 10%.", "Where the asymmetry is near 1, Vzz's sign and axis say little."]}, "run_times": {"this_property": ["r²SCAN single point with electric field gradients (10 atoms, 300 k-points): 20 s on 4 vCPUs (AMD EPYC).", "r²SCAN single point (10 atoms, 300 k-points): 20 s on 4 vCPUs (AMD EPYC).", "Together these used 2.7 vCPU-minutes."]}}